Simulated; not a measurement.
{"compound": "Zr2(NMe2)6I2", "formula": "C12H36I2N6Zr2", "g_per_mol": 700.7, "ligands_with_charges_guessed_from_their_bond_lengths": {"NMe2": "C[N-]C, bound 4 by 1 N, 2 by 1 N to 2 metal atoms", "I": "[I-], bound by 1 I"}, "crystal": "The start is a measured structure (at 223 K, Jean-Sébastien M. Lehn and David M. Hoffman, 2002, doi:10.1021/ic025630b; COD 4318294). As it's used here, it's in P-1 and is made of molecules, with 2 C12H36I2N6Zr2 in a primitive cell.", "method": "Plane-wave PAW DFT in VASP 6.6.1, at 520 eV, without spin–orbit coupling. rev-vdW-DF2 relaxed the crystal, with its cell and in its starting symmetry unless a mode at Γ proved clearly unstable, and the free molecule. r²SCAN-D4, r²SCAN+rVV10 and, in all but the dearest crystals, PBE0-D4 are single points on those structures. The compound is taken to stay this crystal and to evaporate whole: melting, other crystal forms, the loss of a ligand and decomposition weren't calculated, so a value doesn't show that it can be sublimed. Each molecule is in a cube that keeps it over 9 Å from its images, with a dipole correction. The crystal's k-mesh is 2×2×1 for its energies, in a primitive cell of 8.5×8.8×18.0 Å, and repeats over at least 10.5 Å for its relaxation. PBE0's exact exchange is cut off at 7 Å in both phases. No other size of molecule was tried in the vapour. Its vibrations weren't calculated, so it has no vapour pressure, and the crystal's stability is untested.", "known_errors": ["In a check against measurements, rev-vdW-DF2 met our marks for enthalpies and temperatures, but missed our mark for changes between like compounds. They're mostly halides, carbonyls, cyclopentadienyls and β-diketonates, with no amide or alkoxide. Some vibrations, single points and gases' shapes were redone after its first scores.", "On 69 measured crystals the enthalpy's mean error was 13% in rev-vdW-DF2, 13% in r²SCAN-D4, 19% in r²SCAN+rVV10 and 11% in PBE0-D4, with biases of +8%, +3%, +17% and +3%. Part of that is the measurements', as two of one compound differ by 13% on average, in the 39 that have several. In rev-vdW-DF2 the change between 92 like pairs was off by 14 kJ/mol (81% of its mean size), with the right sign in 40 of the 53 changes of 10 kJ/mol or more.", "On 29, the kelvins at which a measured pressure is reached were off by 8%, 12%, 8% and 12%, in that order of methods, and the pressures by a mean 1.0, 1.6, 1.0 and 1.7 powers of ten. For the 16 metal-organics, hypothetical packings included, log10 of the calculated pressure over the measured one averaged +1.2, +1.9, +0.1 and +2.4, and 9 M(acac)3's entropies of sublimation were 12 to 20% too high, which r²SCAN+rVV10's high enthalpies offset.", "Hypothetical packings were off by 24% in 25 enthalpies and 15% in 6 temperatures, in rev-vdW-DF2. The worst temperature, ZrBr4's, was off by -44%.", "A second DFT program, our DFT code, repeated 44 early crystals' static energies on the same structures. It differed by a mean 1.5% in r²SCAN+rVV10, but was always lower in rev-vdW-DF2: by 4 to 7% for compounds with carbon, and by up to 18% for halides.", "In small crystals, 680 eV (six tested) or finer grids (five) moved the static energies by 0.6% at most. Another 3 Å on the least vacuum and the mesh's least repeat (eleven) moved them by up to 0.3%, or 2% in SbI3. A larger cell for the vibrations moved six crystals' entropies by up to 1.6%, and their lowest optical modes by up to 7%, but in 39 whose first cell had forces of over 0.04 eV/Å it moved the entropy by up to 6%, and in 17 of those a low mode by 10 to 58%. ", "For a random 30 early molecules of over 35 atoms, a longer search of the gas's shapes, from another seed, gained at most 0.6 kJ/mol (0.3% of the static energy). "], "spin": {"net_unpaired_electrons": "0", "about": "No other spin of the crystal's own molecule was calculated. The monomer's spin was chosen separately."}, "sublimation": [{"change": "Zr2(NMe2)6I2, crystal → Zr2(NMe2)6I2, gas", "static_energy_kJ_per_mol": {"rev-vdW-DF2": 160.5, "r²SCAN-D4": 140.9, "r²SCAN+rVV10": 167.9, "PBE0-D4": 137.6, "range": "30.3 kJ/mol, 20% of their mean size"}, "enthalpy_at_298_K_kJ_per_mol_guessed_as_2RT_less": {"rev-vdW-DF2": 155.6, "r²SCAN-D4": 136.0, "r²SCAN+rVV10": 163.0, "PBE0-D4": 132.6, "range": "30.4 kJ/mol, 21% of their mean size"}}, {"change": "1/2 Zr2(NMe2)6I2, crystal → ZrC6H18IN3 (the monomer), gas", "static_energy_kJ_per_mol": {"rev-vdW-DF2": 126.4, "r²SCAN-D4": 114.2, "r²SCAN+rVV10": 135.2, "PBE0-D4": 107.6, "range": "27.6 kJ/mol, 23% of their mean size"}, "enthalpy_at_298_K_kJ_per_mol_guessed_as_2RT_less": {"rev-vdW-DF2": 121.4, "r²SCAN-D4": 109.2, "r²SCAN+rVV10": 130.2, "PBE0-D4": 102.7, "range": "27.5 kJ/mol, 24% of their mean size"}}], "parts_of_the_first_static_energy_kJ_per_mol": {"parting_the_rigid_molecules_in_rev-vdW-DF2": 175.6, "their_relaxing_in_the_gas_in_rev-vdW-DF2": -15.1, "the_D4_term_of_r²SCAN-D4": 83.1, "the_D4_term_of_PBE0-D4": 138.5}, "in_rev-vdW-DF2": {"mean_bonds_Å": {"measured": {"Zr–I": 2.927, "Zr–N": 2.145, "Zr to Zr (bridged, and perhaps no bond)": 3.524}, "relaxed_crystal": {"Zr–I": 2.938, "Zr–N": 2.161, "Zr to Zr (bridged, and perhaps no bond)": 3.507}, "gas": {"Zr–I": 2.864, "Zr–N": 2.169, "Zr to Zr (bridged, and perhaps no bond)": 3.466}}, "crystal": {"density_g_per_cm3": 2.013, "short_contacts_between_molecules_Å": {"H···H": 2.1, "C···H": 2.88, "I···H": 3.16}, "space_group": "P-1", "hall_symbol": "-P 1", "cell_Å_and_degrees": [8.516, 8.762, 17.954, 91.456, 100.566, 117.735], "fractional_sites": "I 0.8348 0.5422 0.3902; I 0.1548 0.8598 0.1088; Zr 0.6546 0.7512 0.3401; Zr 0.3618 0.6802 0.1626; N 0.8919 0.9769 0.3741; N 0.4831 0.6799 0.4128; N 0.4494 0.6961 0.0635; N 0.1455 0.4499 0.1700; N 0.5786 0.6046 0.2254; N 0.5085 0.8839 0.2641; C 0.9075 0.1124 0.4282; C 0.0616 0.0230 0.3511; C 0.4635 0.7739 0.4751; C 0.6041 0.8298 0.0389; C 0.0661 0.2806 0.1253; C 0.5053 0.4151 0.2098; C 0.4083 0.9387 0.3079; C 0.3453 0.4972 0.3992; C 0.7500 0.6897 0.1982; C 0.3088 0.5801 0.9985; C 0.0382 0.4512 0.2240; C 0.6375 0.0397 0.2349; H 0.7773 0.0757 0.4449; H 0.9452 0.2368 0.4041; H 0.0112 0.1390 0.4812; H 0.1741 0.0584 0.4019; H 0.1012 0.1361 0.3183; H 0.0517 0.9135 0.3156; H 0.5708 0.9106 0.4859; H 0.4705 0.7147 0.5285; H 0.3293 0.7707 0.4622; H 0.7093 0.9202 0.0875; H 0.5624 0.9069 0.9998; H 0.6696 0.7735 0.0073; H 0.1484 0.2787 0.0850; H 0.0566 0.1791 0.1628; H 0.9272 0.2414 0.0916; H 0.3856 0.3445 0.2343; H 0.6098 0.3786 0.2349; H 0.4639 0.3715 0.1474; H 0.3016 0.8264 0.3270; H 0.3442 0.0048 0.2724; H 0.5013 0.0315 0.3592; H 0.3603 0.4282 0.3507; H 0.2064 0.4825 0.3862; H 0.3567 0.4300 0.4498; H 0.8145 0.8329 0.2091; H 0.7260 0.6558 0.1362; H 0.8488 0.6501 0.2272; H 0.1836 0.4873 0.0156; H 0.3562 0.5036 0.9679; H 0.2690 0.6547 0.9570; H 0.0989 0.5799 0.2582; H 0.0260 0.3552 0.2647; H 0.8987 0.4202 0.1941; H 0.7215 0.0095 0.2035; H 0.7315 0.1428 0.2824; H 0.5638 0.0929 0.1959"}, "gas": {"Zr2(NMe2)6I2": {"search": "The learned potential OrbMol-v2 relaxed 40 shaken starts, with any groups turned, and no other isomer tried. DFT relaxed the shape that it has in the crystal's start, and the potential's lowest. They ended within 0.3 kJ/mol.", "ligand_atoms_at_bonding_distance": "Zr has 1 I and 4 N (×2)", "dipole_D": 0.01, "structure_Å": "I 0.239 -4.188 -0.199; I -0.219 4.189 0.195; Zr 0.278 -1.507 0.809; Zr -0.236 1.510 -0.817; N 1.920 -1.919 1.956; N -1.536 -1.568 1.743; N 0.785 2.092 -2.490; N -2.262 1.325 -0.993; N 0.304 -0.761 -1.272; N 0.667 0.823 1.081; C 1.640 -2.758 3.113; C 3.322 -1.974 1.589; C -1.832 -1.600 3.164; C 2.203 2.328 -2.680; C -3.076 1.286 -2.195; C -0.650 -1.235 -2.291; C 0.120 1.201 2.396; C -2.696 -1.945 0.946; C 1.662 -0.996 -1.800; C -0.013 2.863 -3.434; C -3.070 1.576 0.193; C 2.084 1.236 1.060; H 0.557 -2.820 3.312; H 2.127 -2.366 4.028; H 1.991 -3.797 2.947; H 3.531 -1.346 0.710; H 3.627 -3.012 1.342; H 3.973 -1.621 2.414; H -2.664 -0.909 3.411; H -0.961 -1.290 3.760; H -2.137 -2.614 3.495; H 2.805 1.752 -1.961; H 2.449 3.401 -2.542; H 2.531 2.037 -3.699; H -3.605 2.247 -2.361; H -2.464 1.071 -3.084; H -3.847 0.492 -2.124; H -0.454 -2.293 -2.546; H -0.556 -0.631 -3.217; H -1.684 -1.148 -1.931; H -0.954 0.980 2.452; H 0.267 2.281 2.582; H 0.631 0.636 3.202; H -2.472 -1.890 -0.132; H -3.556 -1.278 1.148; H -3.006 -2.987 1.160; H 2.435 -0.710 -1.066; H 1.835 -0.398 -2.713; H 1.808 -2.066 -2.041; H -1.089 2.786 -3.206; H 0.136 2.511 -4.475; H 0.245 3.940 -3.388; H -2.450 1.575 1.104; H -3.853 0.804 0.316; H -3.563 2.567 0.138; H 2.551 1.029 0.082; H 2.662 0.686 1.825; H 2.178 2.321 1.254"}, "ZrC6H18IN3 (the monomer)": {"search": "The learned potential OrbMol-v2 relaxed 40 shaken starts, with its groups turned and its ligands swung about the metal. DFT relaxed the shape that it has in the crystal's start, and the potential's lowest. They ended within 0.3 kJ/mol.", "net_unpaired_electrons": 0, "ligand_atoms_at_bonding_distance": "Zr has 1 I and 3 N", "dipole_D": 4.1, "structure_Å": "I -1.099 1.377 1.149; Zr 0.369 -0.463 -0.386; N 0.455 0.145 -2.324; N -0.508 -2.296 -0.319; N 2.266 -0.624 0.329; C 1.535 0.535 -3.209; C -0.627 -2.817 1.036; C 3.032 -1.708 0.910; C -0.862 0.302 -2.927; C -1.114 -3.158 -1.315; C 2.979 0.646 0.332; H 1.447 1.596 -3.516; H 1.538 -0.076 -4.134; H 2.507 0.399 -2.712; H -0.172 -2.120 1.767; H -1.686 -2.949 1.334; H -0.114 -3.794 1.146; H 2.454 -2.644 0.885; H 3.304 -1.495 1.964; H 3.976 -1.877 0.355; H -1.658 0.015 -2.213; H -0.979 -0.334 -3.827; H -1.057 1.352 -3.220; H -0.999 -2.724 -2.319; H -2.195 -3.306 -1.121; H -0.641 -4.160 -1.321; H 2.352 1.450 -0.100; H 3.911 0.595 -0.266; H 3.247 0.964 1.359"}}}, "run_times": ["r²SCAN single point on a molecule, to choose its spin, in VASP, 2 runs (29 to 58 atoms): 75 to 79 s each on 16 vCPUs (AMD EPYC, Intel Xeon).", "rev-vdW-DF2 relaxation of a crystal and its cell in VASP (116 atoms): 989 s on 16 vCPUs (AMD EPYC).", "single points on a crystal, up to r²SCAN+rVV10, in VASP (116 atoms): 500 s on 16 vCPUs (AMD EPYC).", "single points on a crystal, up to PBE0, in VASP (116 atoms): 2,723 s on 16 vCPUs (AMD EPYC).", "rev-vdW-DF2 single point on a molecule in its crystal's shape, in VASP (58 atoms): 197 s on 16 vCPUs (AMD EPYC).", "a search of a molecule's shapes, with the learned potential OrbMol-v2, 3 runs (29 to 58 atoms): 85 to 230 s each on 8 vCPUs (AMD EPYC, Intel Xeon).", "rev-vdW-DF2 relaxation of a molecule in VASP, 4 runs (29 to 58 atoms): 371 to 2,565 s each on 16 vCPUs (AMD EPYC, Intel Xeon).", "single points on a molecule, up to r²SCAN+rVV10, in VASP, 2 runs (29 to 58 atoms): 347 to 990 s each on 16 vCPUs (AMD EPYC).", "single points on a molecule, up to PBE0, in VASP, 2 runs (29 to 58 atoms): 176 to 804 s each on 16 vCPUs (AMD EPYC, Intel Xeon)."]}